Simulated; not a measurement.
{"formula": "CsK2BO3", "space_group": "Pmmn", "property": "band gap", "method": {"name": "HSE06, without phonons or spin–orbit coupling, but for the values that name the coupling", "program": "dft", "known_error": "In our tests on crystals other than halides to which it gave 4 to 6 eV, HSE06 missed 14 measured band gaps by 0.4 eV on average, nearly always too narrow, and 28 edges of absorption by as much, either way."}, "notes": ["Coordinates of k are in the reciprocal axes of the conventional cell."], "values": {"band_gap_eV": 4.45, "gap_type": "indirect", "valence_top_at": "zone-boundary point k = (0, 0, 0.5)", "conduction_bottom_at": "Γ", "least_direct_gap_eV": 4.57, "least_direct_gap_at": "Γ", "band_gap_with_spin_orbit_eV": 4.45}, "structure": {"origin_choice": 2, "cell": {"a": 6.128, "b": 6.764, "c": 6.175}, "sites": [["Cs", "2a", 0.25, 0.25, 0.0913], ["K", "4e", 0.25, 0.5198, 0.6276], ["B", "2b", 0.25, 0.75, 0.1955], ["O", "2b", 0.25, 0.75, 0.9713], ["O", "4f", 0.5541, 0.25, 0.6883]], "relaxed_in": "r²SCAN", "starting_structure": "a calculated one, made by putting other elements into a structure from the Materials Project or the Crystallography Open Database and relaxing it with the learned potential PET-OMat"}, "ground_state": {"method": "r²SCAN", "program": "dft", "energy_above_hull_meV_per_atom": 0, "band_gap_eV": 3.52, "magnetic_order": "none"}, "notes_on_the_results": {"notes": ["Spin–orbit coupling doesn't change the gap in r²SCAN on this structure, and so is taken not to change HSE06's."]}, "run_times": {"this_property": ["HSE06 single point with band energies (14 atoms, 3×3×3 k-mesh, bands at 7 k-points): 21 s on 16 vCPUs (Intel Xeon).", "r²SCAN+SOC single point with band energies (14 atoms, 36 k-points, with a search for the band edges over many further k-points): 11 s on 16 vCPUs (Intel Xeon).", "Together these used 8.5 vCPU-minutes.", "Of these, the runs added for a study of the band edges with spin–orbit coupling (methods run: r²SCAN+SOC) used 2.9 vCPU-minutes.", "A calculation may also rest on runs that weren't added for it."]}}